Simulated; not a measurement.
{"formula": "Ni5Al3", "space_group": "Cmmm", "property": "phonon-limited electrical resistivity", "method": {"name": "Harmonic phonons and their coupling to the electrons by linear response in r²SCAN, without spin–orbit coupling, and then the Boltzmann equation, whose result our own script scales to the converged plasma energy", "program": "dft", "known_error": "In our tests it gave 0.35 to 1.6 times the measured resistivities of 37 compounds, and typically 0.85 times."}, "notes": ["The mesh of phonons stands for a supercell 11 Å wide. The electrons' smearing of 0.4 eV, with which the phonons were calculated, can hide a weak charge-density wave. For the sums over the Fermi surface, the phonons and their coupling were interpolated onto a much denser mesh.", "The resistivity that is given without an axis is the inverse of the conductivity's mean over directions, the mean free path is a mean too, and the plasma energy a root mean square.", "In our tests on 20 superconductors, λ in r²SCAN was typically 1.5 times the value inferred from experiment."], "values": {"resistivity_300K_microohm_cm": 12, "resistivity_by_axis_300K_microohm_cm": {"a": 10, "b": 19, "c": 11}, "resistivity_rise_300K_percent_per_K": 0.38, "resistivity_77K_microohm_cm": 1.5, "resistivity_of_8nm_wire_along_best_of_three_axes_300K_microohm_cm": 23, "current_weighted_mean_free_path_300K_nm": 11, "drude_lifetime_300K_fs": 23, "electronic_thermal_conductivity_by_wiedemann_franz_300K_W_per_m_K": 59, "plasma_energy_eV": 4.1, "plasma_energy_by_axis_eV": {"a": 4.6, "b": 3.4, "c": 4.3}, "root_mean_square_fermi_speed_1e6_m_per_s": 0.4, "states_of_both_spins_at_fermi_level_per_eV_per_atom": 0.47, "electron_phonon_coupling_lambda": 0.19, "transport_electron_phonon_coupling": 0.2, "phonon_energy_below_which_half_of_the_transport_coupling_lies_meV": 22, "phonon_energy_below_which_half_of_the_resistivity_at_77K_lies_meV": 19}, "structure": {"cell": {"a": 6.584, "b": 7.398, "c": 3.725}, "sites": [["Ni", "2a", 0, 0, 0], ["Ni", "4e", 0.25, 0.25, 0], ["Ni", "4h", 0.2762, 0, 0.5], ["Al", "2b", 0.5, 0, 0], ["Al", "4j", 0, 0.2209, 0.5]], "relaxed_in": "r²SCAN", "starting_structure": "a calculated one from the Materials Project"}, "ground_state": {"method": "r²SCAN", "program": "dft", "energy_above_hull_meV_per_atom": 0, "magnetic_order": "none"}, "notes_on_the_results": {"notes": ["In μΩ cm, the resistivity is 1207 times the transport coupling, λ_tr, over the square of the plasma energy in eV, times 0.93 for how fully 300 K excites the phonons, and times 0.94 for the rest: the current favours the states that scatter least, and the bands change within kT of the Fermi level. The rise with temperature and the value at 77 K are by Ziman's formula, which at 77 K lay 10 to 80% above the full Boltzmann equation in our tests.", "The wire is a square one along c, the best of three directions at right angles, whose walls scatter every electron diffusely. Wires in other directions may differ: in our two tests on cubic metals, they gave up to 7% more in NiAl, and about twice as much in ReO₃.", "The mean free path isn't scaled to the converged plasma energy, and its convergence with the mesh for the Fermi surface wasn't checked. With an eighth of the points on the mesh for the Fermi surface, the resistivity comes out within 1%, and the wire's differs by under 1%. The density of states on the mesh for the Fermi surface is 4% above the converged one, so λ is probably about as much too high. The figure that is given for the states at the Fermi level is the converged one, and not the mesh's. The phonons' own mesh wasn't refined. The phonons were calculated directly at none of the wavevectors that would double the primitive cell, so an instability there could be missed."]}, "run_times": {"this_property": ["r²SCAN single point, 2 runs (8 atoms): 5 s (90 k-points) and 16 s (1,000 k-points) on 4 vCPUs (AMD EPYC).", "r²SCAN relaxation (8 atoms, 448 k-points, 4 steps): 7 s on 16 vCPUs (AMD EPYC).", "r²SCAN DFPT electron–phonon coupling with its ground state, Boltzmann resistivity and Eliashberg equations (8 atoms, 9×9×9 k-mesh, 3×3×3 q-mesh, 22×22×22 fine k- and q-mesh): 15 min on 60 vCPUs (Intel Xeon).", "Together these used 15 vCPU-hours."]}}